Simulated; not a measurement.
{"formula": "MnCuP", "space_group": "Pnma", "property": "band gap", "method": {"name": "HSE06, without phonons or spin–orbit coupling", "program": "dft", "known_error": "In our tests on 44 magnetic insulators of 3d metals, HSE06 missed the measured gap, mostly an edge of absorption, by 0.7 eV on average, and was usually too wide."}, "notes": ["HSE06's band edges were sought on its k-mesh, at points where the ground state's bands lie at or near their edges, and where its own levels pointed to a narrower gap. So a place that symmetry doesn't fix is usually taken from those bands, and is only rough.", "HSE06 can hold up moments and open a false gap in a compound that is really a metal, as many with one d electron or a mixed valence are.", "Coordinates of k are in the reciprocal axes of the conventional cell.", "The remaining notes are on the crystal's structure and ground state.", "r²SCAN can give a metal moments that are too large, or that the real one lacks, and can choose the wrong order.", "r²SCAN's large moments on Mn made several metals' volumes over 5% too large in our tests."], "caution": "The crystal's structure or ground state is in some doubt; see the notes after the results.", "values": {"band_gap_eV": 0.49, "gap_type": "indirect", "valence_top_at": "near k = (0, 0.12, 0)", "conduction_bottom_at": "near k = (0, 0.3, 0)", "least_direct_gap_eV": 0.62, "least_direct_gap_at": "near k = (0.39, 0, 0)"}, "structure": {"cell": {"a": 6.244, "b": 3.691, "c": 7.007}, "sites": [["Mn", "4c", 0.0376, 0.25, 0.1705], ["Cu", "4c", 0.1268, 0.25, 0.5608], ["P", "4c", 0.246, 0.25, 0.8754]], "relaxed_in": "r²SCAN", "starting_structure": "a calculated one from the Materials Project"}, "ground_state": {"method": "r²SCAN", "program": "dft", "energy_above_hull_meV_per_atom": 7, "band_gap_eV": 0.0, "magnetic_order": "antiferromagnetic"}, "notes_on_the_results": {"notes": ["The remaining notes are on the crystal's structure and ground state.", "The ground state's bands, in r²SCAN, touch or overlap only slightly, and that functional can close a real gap."]}, "run_times": {"this_property": ["HSE06 single point with band energies, 3 runs (12 atoms, 108 k-points, spin-polarised): from 92 s (bands at 5 k-points) to 2.1 min (bands at 7 k-points) on 16 vCPUs (AMD EPYC), summing to 5.7 min.", "HSE06 single point (12 atoms, 108 k-points, spin-polarised): 2.6 min on 16 vCPUs (AMD EPYC).", "Together these used 2.2 vCPU-hours."]}}